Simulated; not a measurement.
{"formula": "Sr4Te3Se", "space_group": "P2/c", "property": "surface energy and band edges", "of": {"face": "(0 1 0)", "termination": "Sr2Te2, with Sr2TeSe at 2.32 Å beneath it as cut"}, "method": {"name": "r²SCAN+rVV10 on a slab, with HSE06 for the band edges that are marked so", "program": "dft", "known_error": "In our tests on ten faces, ionisation energies were on average 0.4 eV off in HSE06 and 0.8 in r²SCAN, and up to 1.1 and 1.7 too low (MgO), and seven faces' affinities 0.3 and 0.4 eV off on average, and up to 0.9 and 1.2; the surface energy is untested."}, "notes": ["The band edges are the crystal's own, and leave out the face's states in the gap.", "The cut breaks 13.1 Sr–Te (3.30 to 3.37 Å) bonds per nm², for the two new faces together.", "The slab is bare and stoichiometric. A learned potential (PET-OMat) chose its cut and starting positions, from which r²SCAN+rVV10 relaxed it, with its middle held. A reconstruction may have been missed.", "The remaining notes are on the crystal's structure and ground state.", "The gap in r²SCAN+rVV10 is typically 20 to 30% too narrow, by our tests.", "With spin–orbit coupling a gap in r²SCAN+rVV10 is usually too narrow, so it needn't be nearer the real one than the gap without."], "values": {"surface_energy_J_per_m2": 0.75, "ionisation_energy_eV": 4.86, "electron_affinity_eV": 2.74, "ionisation_energy_hse06_eV": 5.06, "electron_affinity_hse06_eV": 2.56, "gap_at_face_eV": 1.63, "filled_surface_states_above_valence_top_eV": 0.49, "tensile_surface_stress_averaged_over_directions_N_per_m": 0.6, "outer_atoms_move_out_from_slab_middle_A": {"Sr": -0.18, "Te": 0.06}}, "structure": {"cell": {"a": 8.043, "b": 9.288, "c": 8.033, "beta": 109.49}, "sites": [["Sr", "4g", 0.2538, 0.132, 0.0073], ["Sr", "4g", 0.2621, 0.3814, 0.4977], ["Te", "2e", 0, 0.1258, 0.25], ["Te", "2e", 0, 0.624, 0.25], ["Te", "2f", 0.5, 0.8739, 0.25], ["Se", "2f", 0.5, 0.3772, 0.25]], "relaxed_in": "r²SCAN+rVV10", "starting_structure": "a calculated one from the Alexandria database", "slab": {"atoms": 48, "thickness_A": 27.9, "surface_cell": {"a": 8.03, "b": 8.04, "gamma": 109.5}}}, "ground_state": {"method": "r²SCAN+rVV10", "program": "dft", "energy_above_hull_meV_per_atom": 16, "magnetic_order": "none"}, "notes_on_the_results": {"notes": ["The values leave out spin–orbit coupling, which takes the crystal's gap from 2.12 to 1.88 eV, and can move both band edges.", "Another cut of this face gives 0.81 J/m²."]}, "run_times": {"this_property": ["The learned potential PET-OMat, first guess at the structure, which DFT may not use (16 atoms): 10 s on 4 vCPUs (AMD EPYC).", "The learned potential PET-OMat, screening and relaxations of candidate slabs, 3 runs (at most 128 atoms): from 24 s (1 face) to 4.1 min (16 faces) on 16 vCPUs, summing to 5.3 min.", "r²SCAN+rVV10 relaxation in a fixed cell, 8 runs (4 k-points, cell with vacuum): from 18 s (48 atoms, 4 steps) to 6.8 min (96 atoms, 5 steps) on 16 vCPUs, summing to 11 min.", "r²SCAN+rVV10 single point, 10 runs (cell with vacuum): from 13 s (32 atoms, 9 k-points) to 75 s (48 atoms, 9 k-points) on 16 vCPUs, summing to 5.1 min.", "r²SCAN+rVV10 single point, 5 runs: from 26 s (16 atoms, 3×3×3 k-mesh) to 58 s (32 atoms, 4 k-points, cell with vacuum) on 4 vCPUs (Intel Xeon), summing to 3.2 min.", "r²SCAN+rVV10 single point with band energies, 4 runs (cell with vacuum): from 38 s (48 atoms, 9 k-points, bands at 20 k-points) to 14 min (96 atoms, 4 k-points, bands at 14 k-points) on 16 vCPUs, summing to 19 min.", "r²SCAN+rVV10 single point with band energies (16 atoms, 20 k-points, bands at 1 k-point): 24 s on 4 vCPUs (Intel Xeon).", "HSE06 single point with band energies (16 atoms, 20 k-points, bands at 2 k-points): 40 s on 32 vCPUs (Intel Xeon).", "HSE06 single point, 4 runs (cell with vacuum): from 33 s to 1.7 min (both of those: 32 atoms, 4 k-points) on 16 vCPUs, summing to 4.3 min.", "Together these used 13 vCPU-hours.", "These runs were for 4 cuts of its faces together."]}}